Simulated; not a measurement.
{"formula": "ZrFe2", "space_group": "Fd-3m", "property": "relaxed structure and ground state", "method": {"name": "BLYP", "program": "dft", "in_general": "The crystal is relaxed with density functional theory in a plane-wave PAW code, using BLYP, a GGA functional, with spin. DFT starts from a learned potential's guess (PET-MAD or PET-OMat) where that lies near the starting structure, and from the starting structure too where the guess goes far. A few collinear magnetic orders are tried wherever a moment survives, and the relaxation keeps the starting symmetry unless such an order lowers it. All this is at 0 K, for perfectly ordered crystals, without zero-point energy, spin–orbit coupling, a Hubbard U or long-range dispersion forces."}, "values": {"volume_Å3_per_atom": 14.99, "density_g_per_cm3": 7.49, "formation_energy_eV_per_atom": -0.285, "band_gap_eV": 0.0, "magnetic_order": "ferromagnetic", "net_spin_moment_μB_per_formula_unit": 3.09, "largest_atomic_spin_moment_μB": 1.89}, "structure": {"origin_choice": 2, "cell": {"a": 7.112}, "sites": [["Zr", "8a", 0.125, 0.125, 0.125], ["Fe", "16d", 0.5, 0.5, 0.5]], "relaxed_in": "BLYP", "starting_structure": "a measured one from the Crystallography Open Database", "before_relaxation": {"space_group": "Fd-3m", "origin_choice": 2, "cell": {"a": 7.087}, "sites": [["Zr", "8a", 0.125, 0.125, 0.125], ["Fe", "16d", 0.5, 0.5, 0.5]]}}, "measured": ["Measured at an unlisted temperature: a = 7.087 Å (Brückner et al., Physica Status Solidi 23, 475, 1967; COD 1523305). The relaxed volume is 1.1% larger."], "notes_on_the_results": {"notes": ["Relaxed ZrFe₂: space group Fd-3m, 6 atoms in the primitive cell, 14.99 Å³ per atom, 7.49 g/cm³", "Neighbours: Zr has 12 Fe at 2.95 Å and 4 Zr at 3.08 Å. Fe has 6 Fe at 2.51 Å and 6 Zr at 2.95 Å [icosahedron].", "Formation energy: −0.285 eV per atom, from hcp Zr (space group P6_3/mmc) and ferromagnetic bcc Fe (space group Im-3m).", "Magnetism: ferromagnetic, with a net moment of 3.09 μB per formula unit (μ₀M = 0.800 T). The moments within atomic spheres, whose radii are about 0.4 of each atom's shortest bond and so grow with it, are Zr −0.40, Fe 1.89 μB. The opposed moments on Zr are too small to count in the order's name, and over 0.5 μB they would make it ferrimagnetic.", "This is the lowest state found from 12 collinear starts. On the structure relaxed from parallel spins, rougher runs with fewer k-points give the states these energies in meV per Fe, by the share of Fe–Fe pairs that are opposed: parallel, 0; 1/4 at 2.51 Å and half at 4.36 Å, +69; 1/3 at 2.51 Å and 2/3 at 4.36 Å, +116; 2/3 at 2.51 Å and 2/3 at 4.36 Å (1.1 μB on Fe), +146. With each relaxed and with the full k-points, the best other state lies 62 meV per Fe higher. The list leaves out further states, from +177 up.", "Band gap (BLYP): none, so it is a metal. The density of states at the Fermi level, averaged over about 0.1 eV, is 0.77 per eV per atom. Its spin polarisation is 11%, in favour of the minority spin."]}, "run_times": {"this_calculation": ["BLYP single point, 6 runs (6 atoms, spin-polarised): from 3 s to 7 s (both of those: 7×7×7 k-mesh, light settings) on 4 vCPUs (AMD EPYC), summing to 30 s.", "BLYP relaxation (6 atoms, 432 k-points, spin-polarised, 5 steps): 17 s on 4 vCPUs (AMD EPYC).", "BLYP relaxation (12 atoms, 256 k-points, spin-polarised, 7 steps): 21 s on 16 vCPUs (Intel Xeon).", "BLYP single point, 13 runs: from 4 s (6 atoms, 7×7×7 k-mesh, light settings) to 29 s (12 atoms, 500 k-points, spin-polarised) on 4 vCPUs (AMD EPYC), summing to 2.8 min.", "BLYP single point with band energies (6 atoms, 1,024 k-points, bands at 96 k-points, spin-polarised): 23 s on 4 vCPUs (AMD EPYC).", "Together these used 22 vCPU-minutes."]}}